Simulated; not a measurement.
{"formula": "InGeS3", "space_group": "P-31m", "property": "phonon spectrum", "method": {"name": "harmonic phonons by finite displacements in r²SCAN+rVV10", "program": "The DFT code for the forces and phonopy 4.13 for the interpolation, with our own scripts for the force constants and sums", "known_error": "In our tests of r²SCAN on insulators without moments, the highest optical frequency at Γ, without any longitudinal shift, was typically 1.3% from the measured one (91 crystals) and the entropy at 298 K 1.2% (62), with nine in ten within about 6 and 4%, but one soft polar mode was 30% too low."}, "notes": ["The force constants are from frozen waves at 4 distinct wavevectors, on a superlattice that is at least 12 Å across.", "The LO–TO splitting is from Born charges and ε∞ found by perturbation theory with r²SCAN.", "The optical frequencies at Γ are without the shift of the longitudinal modes.", "The sums over the modes are given whether or not the crystal survives to each temperature, and leave out anharmonicity and thermal expansion.", "An instability between the calculated wavevectors could be missed, as could a weak one to a uniform strain.", "The Debye temperature is that of a Debye spectrum with the same mean frequency, and can lie far from the usual one, which rests on the sound waves.", "The dispersion's lines are in the reciprocal axes of the conventional cell, and run from Γ up to the wave that doubles the primitive cell. A point with * is interpolated, which is least sure for the lowest branches, and can make a real mode imaginary. At ζ = 0 the longitudinal modes have their shift for that direction.", "The remaining notes are on the crystal's structure and ground state.", "The gap in r²SCAN+rVV10 is typically 20 to 30% too narrow, by our tests."], "caution": "Some of these results are doubtful; see the notes after them.", "structure": {"cell": {"a": 6.298, "c": 6.549}, "sites": [["In", "2c", "1/3", "2/3", 0], ["Ge", "2e", 0, 0, 0.1782], ["S", "6k", 0.3433, 0, 0.2581]], "relaxed_in": "r²SCAN+rVV10", "starting_structure": "a calculated one from the Alexandria database"}, "values": {"has_imaginary_modes": false, "highest_frequency_cm-1": 415, "optical_frequencies_at_gamma_cm-1": [58, 92, 105, 105, 120, 120, 138, 138, 193, 193, 193, 193, 219, 229, 231, 231, 248, 248, 250, 275, 301, 348, 388, 388, 389, 389, 391], "highest_longitudinal_frequency_at_gamma_cm-1": 415, "frequencies_at_zone_boundary_cm-1": {"A": [20, 20, 46, 60, 99, 102, 102, 123, 123, 137, 137, 187, 187, 191, 191, 224, 226, 226, 226, 243, 253, 253, 295, 298, 354, 386, 386, 389, 391, 391], "M": [52, 54, 75, 81, 84, 89, 120, 124, 136, 151, 152, 172, 188, 200, 201, 212, 226, 233, 234, 246, 248, 253, 253, 300, 348, 389, 390, 394, 397, 415], "L": [54, 58, 77, 83, 83, 91, 115, 120, 135, 152, 158, 179, 185, 197, 204, 214, 216, 233, 236, 241, 246, 253, 260, 296, 348, 388, 392, 394, 397, 410]}, "dispersion_cm-1": {"(ζ, 0, 0)": {"ζ = 0": [0, 0, 0, 58, 92, 105, 105, 120, 129, 138, 138, 193, 193, 193, 218, 219, 229, 231, 248, 248, 250, 251, 275, 301, 348, 388, 388, 389, 391, 415], "ζ = 1/4*": [22, 48, 61, 74, 87, 100, 102, 127, 129, 146, 150, 186, 190, 192, 209, 209, 225, 233, 240, 249, 253, 254, 262, 300, 349, 387, 389, 393, 394, 415], "ζ = 1/2": [52, 54, 75, 81, 84, 89, 120, 124, 136, 151, 152, 172, 188, 200, 201, 212, 226, 233, 234, 246, 248, 253, 253, 300, 348, 389, 390, 394, 397, 415]}, "(ζ, ζ, 0)": {"ζ = 0": [0, 0, 0, 58, 92, 105, 105, 120, 129, 138, 138, 193, 193, 193, 218, 219, 229, 231, 248, 248, 250, 251, 275, 301, 348, 388, 388, 389, 391, 415], "ζ = 1/3*": [57, 57, 70, 76, 85, 85, 128, 128, 135, 152, 152, 179, 185, 185, 208, 216, 216, 233, 245, 245, 247, 247, 255, 299, 347, 389, 389, 392, 408, 408], "ζ = 1/2": [52, 54, 75, 81, 84, 89, 120, 124, 136, 151, 152, 172, 188, 200, 201, 212, 226, 233, 234, 246, 248, 253, 253, 300, 348, 389, 390, 394, 397, 415]}, "(0, 0, ζ)": {"ζ = 0": [0, 0, 0, 58, 92, 105, 105, 120, 120, 138, 138, 193, 193, 193, 193, 219, 229, 231, 231, 248, 248, 250, 291, 301, 351, 388, 388, 389, 389, 391], "ζ = 1/4*": [14, 14, 32, 59, 95, 103, 103, 121, 121, 137, 137, 189, 189, 193, 193, 221, 227, 227, 228, 247, 251, 251, 293, 299, 352, 386, 386, 390, 390, 390], "ζ = 1/2": [20, 20, 46, 60, 99, 102, 102, 123, 123, 137, 137, 187, 187, 191, 191, 224, 226, 226, 226, 243, 253, 253, 295, 298, 354, 386, 386, 389, 391, 391]}}, "density_of_states": {"bin_width_cm-1": 25, "percent_of_modes": [0, 3, 7, 9, 5, 8, 4, 10, 10, 13, 7, 4, 0, 3, 0, 13, 4]}, "mean_frequency_cm-1": 213, "mean_frequency_by_element_cm-1": {"In": 111, "Ge": 217, "S": 245}, "debye_temperature_of_the_mean_frequency_K": 408, "widest_gap_cm-1": 43, "branch_groups": [{"branches": 11, "range_cm-1": [0, 158], "kinetic_energy_percent": {"In": 46, "Ge": 30, "S": 24}}, {"branches": 13, "range_cm-1": [172, 301], "kinetic_energy_percent": {"S": 85}}, {"branches": 1, "range_cm-1": [344, 354], "kinetic_energy_percent": {"S": 92}}, {"branches": 5, "range_cm-1": [386, 415], "kinetic_energy_percent": {"S": 66, "Ge": 33}}], "zero_point_energy_meV_per_atom": 39.6, "vibrational_free_energy_meV_per_atom": {"50 K": 39, "100 K": 36, "200 K": 20, "298 K": -7, "600 K": -128, "1000 K": -348}, "vibrational_entropy_J_per_K_mol_atoms": {"50 K": 3.2, "100 K": 9.6, "200 K": 21.2, "298 K": 29.7, "600 K": 46.2, "1000 K": 58.7}, "isochoric_heat_capacity_J_per_K_mol_atoms": {"50 K": 5.8, "100 K": 13.0, "200 K": 20.1, "298 K": 22.5, "600 K": 24.3, "1000 K": 24.7}, "isochoric_specific_heat_at_298_K_J_per_g_K": 0.396, "mean_on_site_force_constant_N_per_m": {"In": 110, "Ge": 272, "S": 130}, "rms_displacement_along_one_axis_at_298_K_Å": {"In": 0.114, "Ge": 0.098, "S": 0.106}, "rms_displacement_along_one_axis_at_0_K_Å": {"In": 0.042, "Ge": 0.041, "S": 0.052}, "rms_displacement_by_axis_at_298_K_Å": {"In": {"c": 0.146, "perpendicular to c": 0.094}, "Ge": {"c": 0.117, "perpendicular to c": 0.087}, "S": {"c": 0.124, "perpendicular to c": 0.097}}}, "ground_state": {"method": "r²SCAN+rVV10", "program": "dft", "energy_above_hull_meV_per_atom": 6, "magnetic_order": "none"}, "notes_on_the_results": {"notes": ["The zone's boundary is listed only where a wave doubles the cell. The softest mode there has 43% of its kinetic energy on In, 32% on S and 25% on Ge, and moves the atoms mostly perpendicular to c.", "The displacements are rough, since they rest on long waves that slide layers, chains or molecules past one another.", "The remaining notes are on the crystal's structure and ground state.", "The crystal lies 6 meV per atom above another structure of this formula, one from our own calculations in space group R-3."]}, "run_times": {"this_property": ["r²SCAN+rVV10 single point (10 atoms, 192 k-points): 17 s on 4 vCPUs (AMD EPYC).", "r²SCAN+rVV10 single point, 30 runs: from 10 s (10 atoms, 192 k-points) to 28 s (20 atoms, 96 k-points) on 16 vCPUs (AMD EPYC), summing to 10 min.", "r²SCAN DFPT permittivity and Born charges with their ground state (10 atoms, 81 k-points, further k-points of its own for the field's response): 16 s on 16 vCPUs (AMD EPYC).", "phonopy, phonon spectrum and thermal properties from given force constants (10 atoms): 2 s on 4 vCPUs (AMD EPYC).", "phonopy, phonon density of states from given force constants (10 atoms): 2 s on 4 vCPUs (AMD EPYC).", "phonopy, phonon dispersion from given force constants (10 atoms): 1 s on 4 vCPUs (AMD EPYC).", "Together these used 2.8 vCPU-hours."]}}